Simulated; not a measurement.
{"formula": "CuBr", "space_group": "F-43m", "property": "the gap in a hybrid whose share of exact exchange follows the crystal's screening", "method": {"name": "a dielectric-dependent hybrid, starting from the crystal as relaxed in r²SCAN", "program": "dft", "run_in": "DD-r²SCANH with spin–orbit coupling", "in_general": "DD-r²SCANH is r²SCAN with a share 1/ε∞ of exact exchange at every range. Elements beyond Ni bring spin–orbit coupling, except beside some lanthanides. Zero-point motion, narrowing wide gaps by up to 1 eV, is omitted. Allowing for both, over 39 solids (Riemelmoser et al., 2026, Nat. Commun. 17, 8323) its mean error was 0.1 eV for gaps under 4.5 eV and 0.4 above. HSE06 rivals it only below 2 eV. The DFT code gives the permittivity and the levels, and our own scripts find the band edges among them.", "caveats": ["This hybrid has no fitted number, but its authors chose r²SCAN as its base by agreement with measured band gaps, and this crystal may have been among those compared."]}, "notes": ["The DFT code calculated the crystal as relaxed in r²SCAN, with no atom moved, in the dielectric-dependent hybrid DD-r²SCANH, which here is r²SCAN with 19.6% exact exchange at every range.", "That share is the inverse of the electronic permittivity, which by perturbation theory in r²SCAN is 5.10."], "values": {"band_gap_by_DD-r²SCANH_in_eV": 2.63, "excess_of_the_least_direct_gap_over_the_band_gap_by_DD-r²SCANH_in_eV": 0, "electronic_permittivity_by_r²SCAN": 5.1}, "structure": {"cell": {"a": 5.656}, "sites": [["Cu", "4a", 0, 0, 0], ["Br", "4c", 0.25, 0.25, 0.25]], "relaxed_in": "r²SCAN", "starting_structure": "a measured one from the Crystallography Open Database"}, "notes_on_the_results": {"notes": ["Band gap in DD-r²SCANH, with spin–orbit coupling: 2.63 eV, direct, at Γ. Without the coupling the band gap is 2.68 eV."]}, "run_times": {"this_calculation": ["r²SCAN DFPT permittivity and Born charges with their ground state (2 atoms, 8×8×8 k-mesh, 8×8×8 k-mesh for the field's response in a reduced basis): 91 s on 4 vCPUs (Intel Xeon).", "r²SCAN-based global hybrid single point (2 atoms, 7×7×7 k-mesh): 16 s on 16 vCPUs (Intel Xeon).", "r²SCAN+SOC single point with band energies (2 atoms, 7×7×7 k-mesh, with a search for the band edges over many further k-points): 7 s on 4 vCPUs (Intel Xeon).", "r²SCAN-based global hybrid+SOC single point with band energies (2 atoms, 7×7×7 k-mesh, bands at 1 k-point): 77 s on 16 vCPUs (Intel Xeon).", "Together these used 31 vCPU-minutes."]}}